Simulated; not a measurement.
{"formula": "TiO2", "space_group": "I4_1/amd", "property": "point defect", "of": {"defect": "interstitial Mg"}, "method": {"name": "HSE06 supercell at one k-point, with the atoms relaxed from where r²SCAN left them after a search in PBEsol, and corrected for its size, with r²SCAN's changes of energy in a larger supercell of 144 atoms", "program": "VASP 6.6.1, with our DFT code for the band gap and the permittivities, and pydefect 0.10.1 for the correction", "known_error": "This sort of defect wasn't checked systematically, but donors' levels deeper than 0.1 eV were 0.3 eV from measured ones on average, and anion vacancies' 0.5 eV; those tests had no larger supercell and no relaxation in the hybrid. This method failed a later check on impurities of many sorts, though it would have passed without the cases in Ge. It missed 11 of 52 measured levels, and we allowed at most a fifth. With each missed one put at a band edge, it was off by 17% of the gap on average, and a guess of mid-gap by 24%. That leaves out 54 more, which it hadn't settled or hadn't been run for. Of the 33 in hosts other than Ge it missed 2, and was off by 9%, against that guess's 24%."}, "notes": ["Charges from +2 to 0 were calculated, in a supercell of 72 atoms whose images lie 9.6 Å apart. There, at one mean-value k-point, away from Γ, VASP relaxed eight defect structures with PBEsol, and then, with r²SCAN, the best at each charge that the defect held. A relaxation stops, often at its first step in the second functional, once it is predicted to gain under 4 meV more in the first or 8 meV in the second, and that gain is counted. One that runs out of steps may have up to 50 meV left. The size correction (after Kumagai and Oba) uses a static permittivity of 27 to 57 by axis.", "Only its likeliest places were calculated, so a lower one may have been missed. Only the nearest neighbours are listed, so longer bonds may be left out.", "A shallow level's depth isn't the hybrid's own, since the model takes its mass and permittivity from the study in r²SCAN. In such a compound of Ti, HSE06's gap may be too wide as well as too narrow, and the levels' depths err with it.", "The remaining notes are on the crystal's structure and ground state.", "The gap in r²SCAN is typically 20 to 30% too narrow, by our tests."], "caution": "Some of these results are doubtful; see the notes after them.", "structure": {"origin_choice": 2, "cell": {"a": 3.778, "c": 9.583}, "sites": [["Ti", "4a", 0, 0.75, 0.125], ["O", "8e", 0, 0.25, 0.0823]], "relaxed_in": "r²SCAN", "starting_structure": "a measured one from the Crystallography Open Database"}, "values": {"host_band_gap_eV": 3.68, "stable_charges": [2, 1, 0], "further_charges_may_be_stable": true, "transition_levels": [{"charges": "+2/+1", "above_valence_band_eV": 3.66, "below_conduction_band_eV": 0.02, "kind": "shallow donor"}, {"charges": "+1/0", "above_valence_band_eV": 3.68, "below_conduction_band_eV": 0.0, "kind": "shallow donor"}]}, "ground_state": {"method": "r²SCAN", "program": "our DFT code", "energy_above_hull_meV_per_atom": 0, "magnetic_order": "none"}, "notes_on_the_results": {"notes": ["VASP then relaxed the perfect cell and two of the defect's structures in HSE06, on the same lattice. The perfect cell's atoms moved by up to 0.01 Å, which gained 0.04 eV, and the defect's structures were given the same moves beforehand. The valence-band top is the perfect cell's highest level, moved by r²SCAN's step from its k-point to the true top. The gap of 3.68 eV is HSE06's by our DFT code on r²SCAN's structure, plus the 0.04 eV by which relaxing widened it at the cell's k-point.", "With r²SCAN, VASP also relaxed the states that are stable or nearly so in a larger supercell, of 144 atoms whose images lie 12.2 Å apart, and corrected them likewise. That changed their energies by −0.03 eV at +2. HSE06 wasn't run in that cell, and its energies at those charges are given the same changes.", "As the Fermi level rises through the gap, the defect's charge goes from +2 to +1, then 0. (+2/+1) is shallow: no deeper state of its electron was found, and a hydrogen-like model with a calculated band mass of 0.63 free-electron masses binds it by roughly 0.017 eV. (+1/0) is shallow: no deeper state of its electron was found, and a hydrogen-like model with a calculated band mass of 0.63 free-electron masses binds it by under 0.01 eV. No negative state was found to be stable in the gap.", "Counting from the valence-band top, the study from r²SCAN's energies, in HSE06's gap of 3.64 eV on r²SCAN's structure, has (+2/+1) shallow, about 0.017 eV from the conduction-band bottom by a hydrogen-like model; (+1/0) shallow, under 0.01 eV from the conduction-band bottom by a hydrogen-like model.", "At a charge of +2, it has 5 O at 1.92 to 2.13 Å.", "In HSE06 some of the charge is in a band at a charge of +1, so that state is left out.", "The defect's own relaxation in HSE06 gained 0.01 eV at +2.", "No run was made at a negative charge, since the search stops where PBEsol shows no level of the defect's own for more electrons, so such a state isn't ruled out.", "These further numbers aren't settled. A state at a charge of +1 isn't counted, since some of the charge is in a band. If it is counted, then by HSE06's own states, at +2 and +1, (+2/+1) lies 0.22 eV inside the conduction band. The energy of so spread an electron depends on the cell. At its one k-point, the perfect crystal's lowest empty level lies 0.39 eV above the conduction-band bottom, and the electron gains up to 0.16 eV by exchange with itself.", "The functionals r²SCAN, HSE06 and DD-RSH-CAM agree that this defect can turn positive (a donor level), and that it is stable at a charge of +2, +1 and 0. A level counts here however deep it is, and needn't dope the crystal. Further charges may be stable in each. Of the levels that can be compared, (+2/+1) differs most: r²SCAN, HSE06 and DD-RSH-CAM put it 99%, 99% and 85% of the way up their gaps, and differ by 14% of the gap. In r²SCAN and HSE06 it is taken as shallow, with a hydrogen-like model's depth. Levels that aren't settled in DD-RSH-CAM are left out of this comparison, and the functionals may differ more on those. These results aren't independent: each hybrid starts from r²SCAN's structures and spins and tries no other charge, and r²SCAN takes HSE06's band edges.", "Across a series of dopants between the atoms in this crystal, r²SCAN, HSE06 and DD-RSH-CAM mostly agree on the trend of the levels that all three give as values. Among 14 dopants, 55 pairs of those levels have the same charges and lie at least 5% of the gap apart in some functional, and all three put 48 of these pairs in the same order. That leaves out any level that one of them doesn't settle, on which they may agree less. On whether a dopant can turn positive, negative, both or neither anywhere in the gap, they agree for 9 of the 9 whose stable charges all three give."]}, "run_times": {"this_property": ["Our DFT code, r²SCAN single point (6 atoms, 147 k-points): 3 s on 4 vCPUs (AMD EPYC).", "Our DFT code, HSE06 single point with band energies (6 atoms, 147 k-points, bands at 5 k-points): 23 s on 16 vCPUs (AMD EPYC).", "Our DFT code, r²SCAN single point with band energies (6 atoms, 243 k-points, bands at 4 k-points): 7 s on 4 vCPUs (AMD EPYC).", "Our DFT code, r²SCAN DFPT Γ-point phonons, permittivity and Born charges with their ground state (6 atoms, 200 k-points, further k-points of its own for the field's response): 23 s on 4 vCPUs (Intel Xeon).", "pydefect, finite-size charge corrections, 11 runs: 2 to 4 s each on 4 vCPUs (AMD EPYC), summing to 30 s.", "Its runs, timed or not, include those on the perfect crystal, and the semilocal search for the defect's structures."]}}